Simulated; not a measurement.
{"formula": "CaCO3", "space_group": "R-3c", "property": "the bulk modulus, at the volume where the RPA's energy is least", "method": {"name": "the RPA on the bulk modulus, starting from the crystal as relaxed in r²SCAN", "program": "VASP 6.6.1; our DFT code", "by_quantity": ["bulk modulus: RPA; Reuss's bound; only a stand-in for this quantity"], "in_general": "Exact exchange plus correlation in the random-phase approximation (RPA), on r²SCAN's orbitals, at five volumes, without vibrations. The ground state's own method gives the curve's shape. Against measurements listed by Goldzak et al. (2022) and Levämäki et al. (2014), it missed on average by 2% for seven simple insulators, 4% for ten nonmagnetic transition metals and 7% for five soft metals. r²SCAN missed by 3, 8 and 6%. VASP gives the exchange and correlation energies, or our DFT code for a soft metal, and in a check the other repeats them. Our own scripts choose the cells, combine and extrapolate the runs, and fit the curve.", "caveats": ["The error is judged from the energies' scatter and their changes with the settings, and from the error of the volume, on which a modulus depends steeply. It leaves out the RPA's own error."]}, "notes": ["VASP calculated the energy by the RPA, with exact exchange, on r²SCAN's orbitals, at 10.04, 11.09, 12.26, 13.55 and 14.98 Å³ per atom. The cell's shape changes as it does under a slight pressure in r²SCAN. At each volume, r²SCAN relaxed the atoms.", "The error is judged from the energies' scatter and their changes with the settings, and from the error of the volume, on which a modulus depends steeply. It leaves out the RPA's own error. The calculations went as far as 27 k-points."], "structure": {"cell": {"a": 5.003, "c": 16.97}, "sites": [["Ca", "6b", 0, 0, 0], ["C", "6a", 0, 0, 0.25], ["O", "18e", 0.2571, 0, 0.25]], "relaxed_in": "r²SCAN", "starting_structure": "a measured one from the Crystallography Open Database"}, "values": {"bulk_modulus_by_the_RPA_in_GPa": "81 (Reuss's bound; only a stand-in for this quantity)"}, "notes_on_the_results": {"notes": ["Bulk modulus by the RPA: 81 ± 5 GPa, at zero pressure and without vibrations. That is at 12.26 Å³ per atom, where its energy is least.", "From the same cells r²SCAN gives 79 GPa, at its own 12.26 Å³ per atom. The two methods' own moduli differ by no more than the error, so this doesn't settle which is the larger.", "Both methods' values here are for a cell whose shape is free, which is Reuss's bound. This crystal yields unevenly, so in r²SCAN Hill's mean, which a ground state's stiffness gives, is about 5% higher. That difference comes from the definition, and not from the method.", "At those volumes the RPA's energy lies 145, 32, 0, 29 and 105 meV per atom above the lowest of them, and r²SCAN's figures are 143, 33, 0, 28 and 103.", "r²SCAN's curve is scaled and tilted to fit the RPA's energies, which scatter about it by 0.7 meV per atom. The symmetry is kept, so nothing here tests whether the crystal is stable."], "on_the_method": {"uncertainty_of_the_calculation": {"bulk modulus": "4.0 GPa"}}}, "run_times": {"this_calculation": ["Our DFT code, r²SCAN relaxation in a fixed cell, 6 runs (10 atoms, 320 k-points): from 4 s (1 step) to 5 s (3 steps) on 16 vCPUs (AMD EPYC), summing to 25 s.", "Our DFT code, r²SCAN relaxation in a fixed cell (10 atoms, 320 k-points, 3 steps): 19 s on 4 vCPUs (Intel Xeon)."]}}